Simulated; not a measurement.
{"material": "amorphous SiO₂/largely crystalline HfO₂ with an oxide layer of 50% Mo and 50% Y", "family": "dipole layers between amorphous silica and largely crystalline hafnia", "design": {"dopant": "Y", "codopant": "Mo", "share": 50}, "added_cations_1e14_per_cm2": {"Mo": 3.63, "Y": 3.63}, "method": "Learned potentials made this structure. NEP89 quenched the two films, and PET-MAD relaxed them, and then, with every mass set to 25 u, melted the middle of the stack at 5000 K, held it at 3200 K for 4.5 ps, cooled it to 1400 K in 9 ps and then to 100 K, and relaxed it. r²SCAN at 500 eV (PAW, Γ point, dipole correction) then relaxed it for up to 12 steps, towards 0.12 eV/Å. Atoms tagged 0 stayed where the potentials put them, and those tagged 2 moved as one body. The undoped stacks' and crystalline oxides' values were calculated beforehand in the DFT code, with the same PAW files. A threshold shift is the vacuum step of a blank, which is the same stack with a layer of HfO₂, less this stack's.", "check_against_measurements": "This method missed its check: for six elements, differences between mean shifts were 0.32 V off, where 0.25 was allowed and predicting no change gives 0.44. That supports a large change's direction, and not its size. The other quantities are unchecked. No measured shift was compared for Mo. Measured with Y alone, in other stacks: −0.14 V for 0.1 nm of its oxide, and −0.22 V for 0.7 nm (Zheng et al., IEEE Transactions on Electron Devices, 2022).", "limits": "There is no silicon channel, gate metal or fixed charge, and the layer was put at the interface by hand. The potentials have no explicit long-range electrostatics. PET-MAD's energies favour large dipoles more than r²SCAN's do, so it probably exaggerates differences between layers. The slab's free faces can set its gap. The melt's height is fixed by an assumed volume for each oxide, which the added thickness mostly repeats.", "note": "This is one small glass. Its step scatters from glass to glass by 0.6 to 1.2 V, depending on the layer, so only the mean of many is a prediction. A state's shares are as the DFT code divides it among the atoms, and another division would give other shares.", "zero_of_the_shifts": "The blank only adds HfO₂ to HfO₂, which should shift nothing, yet its vacuum step lies 0.26 ± 0.05 V from that of the stack with no layer, for an unknown cause. So the zero of these shifts is unsure by about that much, and those from the blank were mostly more negative than the measured ones. This layer's mean shift is negative from the blank and positive from the stack with no layer, so the calculation doesn't show which way it moves a threshold.", "threshold_shift_of_all_cells_V": {"mean": -0.226, "standard_error": 0.074, "cells": 128, "mean_from_the_stack_with_no_layer": 0.039}, "r2SCAN": {"vacuum_step_hafnia_less_silica_eV": -1.655, "slab_gap_eV": 2.506, "highest_filled_state_shares": {"O": 0.94, "Si": 0.03, "Hf": 0.02, "Y": 0.01, "Mo": 0.01}, "lowest_empty_state_shares": {"O": 0.4, "Si": 0.0, "Hf": 0.01, "Y": 0.01, "Mo": 0.58}, "threshold_shift_V": 0.162, "largest_force_left_eV_per_angstrom": 0.169, "dopants": {"Mo": {"effective_coordination_number": 4.13, "oxygen_bond_angstrom": 1.797, "share_of_its_oxygens_on_Si": 0.06, "share_of_its_oxygens_on_Hf": 0.38}, "Y": {"effective_coordination_number": 6.33, "oxygen_bond_angstrom": 2.279, "share_of_its_oxygens_on_Si": 0.18, "share_of_its_oxygens_on_Hf": 0.68}}, "Si_O_Si_bridges": 45, "oxygens_on_one_Si": 6, "O_O_bonds": 0}, "HSE06_on_that_structure": {"vacuum_step_hafnia_less_silica_eV": -1.766, "slab_gap_eV": 3.557}, "structure_from_the_learned_potentials": {"cell_angstrom": [10.5, 10.5, 30.0], "elements": "O Si Si O O Si Si O O Si O O Si O O O O O Si O O O O O O O O O Si O O Si O O O Si Si O O O Si O O O Si O O Si O O Si Si Si O Si O O O O Si O O Si Si Si O Si Si O O O O Hf Hf O Hf Hf O O O Hf Hf O O O O O O O O O O Hf O O O Hf Hf Hf O O O O O O Hf O Hf O O O O O O O O O Hf Hf Hf O O O Hf O O O Hf O O Hf Hf Hf O O Hf O O Hf O O Hf O Hf Y O Mo Mo O O O Y O Y O O O O O O O O Mo O Mo O O O O Y", "tags": "10001011111010010011000010101010111011110000100001011100011010100010011012111211221212221212222112122111222112121122222121111112121121222211112211111111111111111111111111", "positions_angstrom": [[10.21, 0.072, 9.904], [2.773, 7.508, 6.038], [5.548, 6.995, 6.842], [3.584, 1.217, 7.783], [2.633, 1.466, 10.23], [3.217, 6.475, 8.549], [10.413, 5.03, 10.547], [2.719, 2.546, 12.679], [4.444, 10.123, 9.837], [4.664, 9.818, 11.434], [8.25, 2.55, 9.133], [2.497, 7.604, 7.638], [2.412, 1.241, 11.849], [8.548, 8.969, 5.88], [0.393, 4.509, 6.617], [10.185, 8.923, 12.03], [6.854, 7.806, 7.354], [10.115, 5.268, 8.98], [3.941, 1.095, 9.346], [4.833, 8.236, 11.686], [9.142, 8.653, 8.451], [6.147, 5.694, 6.081], [2.276, 0.732, 5.651], [8.913, 0.657, 7.418], [1.412, 4.455, 10.844], [10.33, 0.14, 5.273], [0.866, 0.805, 12.134], [8.212, 4.478, 7.324], [10.141, 10.458, 11.542], [4.796, 1.503, 5.501], [9.242, 4.049, 11.084], [2.027, 4.667, 6.571], [2.912, 6.528, 10.128], [8.708, 0.394, 12.105], [5.193, 2.081, 9.718], [0.05, 9.358, 8.871], [5.365, 3.674, 9.494], [3.408, 10.477, 12.226], [6.042, 10.488, 11.989], [1.86, 7.689, 12.465], [6.69, 4.342, 6.781], [7.545, 0.778, 5.157], [4.416, 7.71, 5.886], [2.776, 3.269, 6.161], [7.323, 0.699, 11.349], [5.593, 3.934, 7.924], [2.401, 5.958, 5.603], [9.656, 5.201, 7.432], [9.346, 6.672, 6.822], [7.26, 2.306, 11.558], [8.824, 0.057, 5.886], [2.913, 5.061, 10.876], [0.637, 7.814, 11.377], [0.918, 8.33, 9.839], [1.202, 10.078, 5.978], [2.55, 5.073, 8.059], [4.798, 6.534, 8.203], [10.314, 6.43, 11.322], [3.98, 4.224, 10.036], [6.364, 1.635, 5.914], [6.652, 4.352, 10.237], [6.475, 1.238, 7.496], [7.909, 3.345, 10.519], [3.366, 1.736, 6.268], [7.773, 1.135, 8.48], [0.888, 9.844, 7.569], [2.022, 7.212, 14.031], [8.456, 7.984, 7.146], [6.737, 3.186, 5.669], [3.614, 5.294, 12.315], [7.416, 0.232, 9.774], [1.851, 8.677, 5.385], [4.471, 3.313, 20.738], [4.482, 2.165, 24.417], [8.183, 9.707, 19.294], [0.404, 3.415, 17.413], [0.963, 8.367, 20.753], [2.731, 1.017, 24.841], [2.774, 2.051, 20.441], [6.619, 6.596, 13.727], [2.729, 10.082, 23.314], [6.235, 10.081, 23.312], [9.815, 5.007, 17.37], [4.482, 3.418, 22.835], [8.117, 7.185, 18.805], [6.234, 8.708, 24.782], [9.732, 8.707, 24.793], [7.993, 8.67, 22.831], [4.411, 10.12, 19.223], [2.73, 6.269, 24.842], [6.276, 9.838, 21.092], [4.482, 0.693, 23.026], [9.73, 4.827, 23.318], [7.982, 5.946, 23.022], [6.233, 1.016, 24.84], [2.689, 9.86, 21.131], [7.988, 8.314, 20.765], [4.482, 7.416, 24.414], [9.661, 5.787, 19.24], [0.974, 8.67, 22.831], [7.984, 3.42, 22.833], [6.228, 7.321, 20.835], [0.944, 7.11, 18.969], [5.875, 1.489, 17.524], [0.981, 0.697, 23.025], [2.728, 4.829, 23.32], [4.48, 5.943, 23.027], [0.97, 3.201, 20.736], [6.219, 4.475, 21.203], [6.233, 3.458, 24.788], [4.487, 4.438, 19.124], [7.984, 0.696, 23.022], [2.747, 7.368, 20.924], [9.766, 2.029, 21.088], [0.981, 3.418, 22.838], [2.728, 8.709, 24.782], [6.232, 6.268, 24.841], [7.984, 2.163, 24.416], [6.232, 4.83, 23.317], [7.898, 3.168, 20.683], [4.483, 8.668, 22.831], [4.443, 7.363, 18.942], [5.987, 2.007, 20.478], [6.43, 0.4, 19.25], [10.021, 8.01, 17.168], [2.411, 9.163, 17.471], [9.722, 7.236, 20.856], [7.983, 7.416, 24.413], [9.728, 9.78, 21.27], [9.728, 3.456, 24.792], [9.694, 0.592, 19.694], [2.53, 0.425, 19.294], [0.978, 7.417, 24.415], [2.679, 4.5, 21.21], [9.729, 6.264, 24.843], [9.732, 10.078, 23.316], [9.732, 1.012, 24.843], [0.979, 5.944, 23.027], [4.477, 8.531, 20.671], [6.37, 9.195, 17.721], [0.61, 1.869, 18.847], [4.778, 6.789, 12.949], [2.732, 3.458, 24.793], [0.981, 2.163, 24.42], [6.224, 5.845, 19.196], [8.803, 10.28, 16.833], [4.463, 1.259, 16.47], [8.139, 8.745, 17.228], [4.506, 10.139, 15.784], [4.836, 4.982, 14.67], [1.634, 5.704, 14.226], [2.79, 3.89, 14.284], [7.718, 7.912, 15.785], [2.795, 5.858, 19.335], [1.562, 3.31, 15.97], [4.383, 2.443, 15.222], [2.512, 6.534, 16.996], [8.001, 4.536, 19.269], [7.464, 4.304, 15.466], [8.081, 1.722, 19.189], [5.884, 6.303, 16.86], [3.039, 1.408, 17.539], [1.297, 7.858, 17.031], [3.646, 7.526, 14.382], [6.393, 5.585, 15.263], [0.819, 9.829, 19.315], [1.094, 4.39, 19.065], [9.834, 4.565, 21.047], [1.251, 8.12, 15.178], [4.53, 8.192, 16.915]]}, "structure_after_r2SCAN": {"cell_angstrom": [10.5, 10.5, 30.0], "elements": "O Si Si O O Si Si O O Si O O Si O O O O O Si O O O O O O O O O Si O O Si O O O Si Si O O O Si O O O Si O O Si O O Si Si Si O Si O O O O Si O O Si Si Si O Si Si O O O O Hf Hf O Hf Hf O O O Hf Hf O O O O O O O O O O Hf O O O Hf Hf Hf O O O O O O Hf O Hf O O O O O O O O O Hf Hf Hf O O O Hf O O O Hf O O Hf Hf Hf O O Hf O O Hf O O Hf O Hf Y O Mo Mo O O O Y O Y O O O O O O O O Mo O Mo O O O O Y", "tags": "10001011111010010011000010101010111011110000100001011100011010100010011012111211221212221212222112122111222112121122222121111112121121222211112211111111111111111111111111", "positions_angstrom": [[10.204, 0.072, 9.901], [2.773, 7.508, 6.038], [5.548, 6.995, 6.842], [3.584, 1.217, 7.783], [2.618, 1.506, 10.243], [3.217, 6.475, 8.549], [10.391, 5.032, 10.548], [2.71, 2.534, 12.724], [4.389, 10.126, 9.836], [4.606, 9.821, 11.432], [8.246, 2.546, 9.141], [2.497, 7.604, 7.638], [2.377, 1.26, 11.855], [8.548, 8.969, 5.88], [0.393, 4.509, 6.617], [10.205, 8.94, 12.038], [6.854, 7.806, 7.354], [10.115, 5.268, 8.98], [3.916, 1.108, 9.351], [4.741, 8.244, 11.709], [9.142, 8.653, 8.451], [6.147, 5.694, 6.081], [2.276, 0.732, 5.651], [8.913, 0.657, 7.418], [1.392, 4.467, 10.846], [10.33, 0.14, 5.273], [0.822, 0.852, 12.124], [8.212, 4.478, 7.324], [10.12, 10.468, 11.538], [4.796, 1.503, 5.501], [9.225, 4.047, 11.09], [2.027, 4.667, 6.571], [2.903, 6.525, 10.126], [8.67, 0.354, 12.094], [5.181, 2.078, 9.722], [0.05, 9.358, 8.871], [5.351, 3.67, 9.49], [3.344, 10.474, 12.22], [5.986, 10.502, 11.97], [1.808, 7.618, 12.482], [6.69, 4.342, 6.781], [7.545, 0.778, 5.157], [4.416, 7.71, 5.886], [2.776, 3.269, 6.161], [7.289, 0.688, 11.342], [5.593, 3.934, 7.924], [2.401, 5.958, 5.603], [9.656, 5.201, 7.432], [9.346, 6.672, 6.822], [7.254, 2.295, 11.564], [8.824, 0.057, 5.886], [2.899, 5.056, 10.868], [0.614, 7.807, 11.372], [0.914, 8.331, 9.842], [1.202, 10.078, 5.978], [2.55, 5.073, 8.059], [4.798, 6.534, 8.203], [10.265, 6.441, 11.306], [3.962, 4.22, 10.02], [6.364, 1.635, 5.914], [6.637, 4.341, 10.243], [6.475, 1.238, 7.496], [7.895, 3.339, 10.524], [3.366, 1.736, 6.268], [7.773, 1.135, 8.48], [0.888, 9.844, 7.569], [1.927, 7.08, 14.027], [8.456, 7.984, 7.146], [6.737, 3.186, 5.669], [3.61, 5.274, 12.301], [7.4, 0.229, 9.768], [1.851, 8.677, 5.385], [4.45, 3.227, 20.654], [4.464, 2.043, 24.334], [8.22, 9.62, 19.042], [0.408, 3.461, 17.307], [0.952, 8.285, 20.686], [2.713, 0.895, 24.758], [2.745, 1.966, 20.342], [6.581, 6.881, 13.707], [2.711, 9.96, 23.231], [6.216, 9.959, 23.229], [9.959, 5.165, 17.276], [4.464, 3.296, 22.752], [8.107, 7.053, 18.817], [6.216, 8.586, 24.699], [9.714, 8.585, 24.71], [7.975, 8.548, 22.748], [4.408, 10.007, 19.165], [2.712, 6.147, 24.759], [6.329, 9.734, 20.977], [4.464, 0.571, 22.943], [9.711, 4.705, 23.235], [7.963, 5.824, 22.939], [6.215, 0.894, 24.757], [2.701, 9.757, 21.064], [7.983, 8.232, 20.633], [4.463, 7.294, 24.331], [9.625, 5.705, 19.214], [0.956, 8.548, 22.748], [7.966, 3.298, 22.75], [6.211, 7.229, 20.748], [0.872, 7.064, 18.882], [5.925, 1.308, 17.406], [0.963, 0.575, 22.942], [2.71, 4.707, 23.237], [4.462, 5.821, 22.944], [0.953, 3.107, 20.659], [6.217, 4.362, 21.104], [6.215, 3.336, 24.705], [4.454, 4.347, 19.047], [7.966, 0.574, 22.939], [2.706, 7.261, 20.829], [9.775, 1.921, 21.024], [0.963, 3.296, 22.755], [2.71, 8.587, 24.699], [6.214, 6.146, 24.758], [7.966, 2.041, 24.333], [6.214, 4.708, 23.234], [7.887, 3.082, 20.597], [4.465, 8.546, 22.748], [4.396, 7.249, 18.877], [5.921, 1.897, 20.343], [6.413, 0.294, 19.16], [9.99, 8.416, 17.26], [2.334, 9.093, 17.348], [9.728, 7.141, 20.825], [7.965, 7.294, 24.33], [9.654, 9.683, 21.16], [9.709, 3.333, 24.709], [9.703, 0.526, 19.608], [2.559, 0.347, 19.209], [0.96, 7.294, 24.332], [2.657, 4.398, 21.128], [9.71, 6.142, 24.76], [9.714, 9.956, 23.233], [9.714, 0.89, 24.76], [0.961, 5.822, 22.944], [4.459, 8.405, 20.585], [6.298, 8.918, 17.674], [0.554, 1.834, 18.704], [4.73, 6.794, 12.976], [2.714, 3.336, 24.71], [0.963, 2.041, 24.337], [6.202, 5.752, 19.082], [8.263, 10.089, 16.234], [4.503, 1.106, 16.357], [8.028, 8.639, 17.076], [4.514, 9.974, 15.699], [5.034, 5.045, 14.481], [1.61, 5.554, 14.174], [2.972, 3.891, 14.287], [7.796, 7.368, 15.885], [2.76, 5.755, 19.221], [1.785, 3.41, 16.091], [4.491, 2.313, 15.125], [2.469, 6.502, 16.976], [8.017, 4.396, 19.134], [7.706, 4.496, 15.264], [8.054, 1.612, 19.152], [5.769, 6.147, 16.794], [3.089, 1.283, 17.437], [1.18, 7.803, 17.017], [3.53, 7.456, 14.422], [6.565, 5.734, 15.188], [0.854, 9.795, 19.301], [1.024, 4.335, 19.04], [9.769, 4.446, 20.999], [1.05, 7.911, 15.164], [4.376, 7.998, 16.806]]}, "run_times": ["melt and quench of 2 cells with the learned potential PET-MAD, 64 runs (170 atoms): 2,051 to 5,493 s each on 4 vCPUs (AMD EPYC, Intel Xeon).", "r²SCAN relaxation, 128 runs (170 atoms): 131 to 1,350 s each on 16 vCPUs (AMD EPYC, Intel Xeon).", "HSE06 single point, 4 runs (170 atoms): 487 to 845 s each on 16 vCPUs (AMD EPYC, Intel Xeon)."]}